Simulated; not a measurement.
{"formula": "Mg2Pt5ZnSi2", "space_group": "P4/mbm", "property": "plasma frequency and Fermi velocity", "method": {"name": "r²SCAN", "program": "The DFT code and BoltzTraP2 26.3.1", "known_error": "In our tests on 28 metals, its plasma frequencies missed the measured ones by 13% in the median and were mostly too high, most of all in the magnets Fe and FeSn, at 1.7 and 2.6 times the measured."}, "notes": ["BoltzTraP2 interpolated the bands from 3025 irreducible k-points. The sums over the Fermi surface are at 300 K, without spin–orbit coupling. The plasma frequency is Drude's, unscreened. All electrons are taken to have one mean free path λ, which isn't calculated. Correlations that make electrons heavier are left out."], "structure": {"cell": {"a": 9.295, "c": 3.562}, "sites": [["Mg", "4g", 0.1705, 0.6705, 0], ["Pt", "2c", 0, 0.5, 0.5], ["Pt", "8j", 0.0744, 0.2028, 0.5], ["Zn", "2a", 0, 0, 0], ["Si", "4g", 0.3697, 0.8697, 0]], "relaxed_in": "r²SCAN", "starting_structure": "a calculated one from the Alexandria database"}, "values": {"plasma_frequency_eV": 4.91, "rms_fermi_velocity_1e5_m_per_s": 6.12, "resistivity_times_mean_free_path_1e-16_ohm_m2": 14.0, "lowest_plasma_frequency_eV": 3.53, "highest_plasma_frequency_eV": 6.9, "resistivity_times_mean_free_path_along_best_axis_1e-16_ohm_m2": 8.2, "resistivity_times_mean_free_path_along_worst_axis_1e-16_ohm_m2": 21.7}, "ground_state": {"method": "r²SCAN", "program": "dft", "energy_above_hull_meV_per_atom": 99, "magnetic_order": "none"}, "notes_on_the_results": {"notes": ["The plasma frequency is 3.53 eV in the ab plane and 6.90 along c, with a root mean square of 4.91. On their own k-mesh, these sums have 0.38 states per eV and atom at the Fermi level.", "The resistivity times λ is 21.7 × 10⁻¹⁶ Ω m² in the ab plane and 8.20 along c, with a harmonic mean of 14.0."]}, "run_times": {"this_property": ["r²SCAN single point with band energies, 15 runs (20 atoms, 144 k-points): from 20 s (bands at 80 k-points) to 88 s (bands at 320 k-points) on 16 vCPUs, summing to 13 min.", "BoltzTraP2, band interpolation and Boltzmann transport, 6 runs (20 atoms, 10 bands): from 4 s (40 irreducible k-points) to 84 s (3,025 irreducible k-points) on 4 vCPUs (Intel Xeon), summing to 2.1 min.", "Together these used 3.7 vCPU-hours."]}}